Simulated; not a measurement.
{"formula": "GeS", "space_group": "Pnma", "property": "pair of antisites", "of": {"defect": "Ge and S on each other's sites", "charge": 0}, "method": {"name": "r²SCAN+rVV10 supercell, relaxed in a fixed cell", "program": "dft", "known_error": "It wasn't checked against measurement; in seven tests a larger cell changed it by up to 0.34 eV, and may change it by more where the two atoms aren't neighbours or leave their sites."}, "notes": ["Two nearby atoms of unlike elements, from among Ge and S, were exchanged in a supercell of 64 atoms that repeats every 11.4 Å, and all atoms were relaxed in the fixed cell.", "Only the neutral defect was calculated, though in a crystal with a gap a charged one may cost less.", "The remaining notes are on the crystal's structure and ground state.", "The gap in r²SCAN+rVV10 is typically 20 to 30% too narrow, by our tests."], "structure": {"cell": {"a": 10.573, "b": 3.605, "c": 4.424}, "sites": [["Ge", "4c", 0.1244, 0.25, 0.1302], ["S", "4c", 0.3476, 0.25, 0.9902]], "relaxed_in": "r²SCAN+rVV10", "starting_structure": "a measured one from the Crystallography Open Database"}, "values": {"energy_to_exchange_two_nearby_atoms_eV": 2.78}, "ground_state": {"method": "r²SCAN+rVV10", "program": "dft", "energy_above_hull_meV_per_atom": 20, "magnetic_order": "none"}, "notes_on_the_results": {"notes": ["The cheapest pair that stays exchanged is Ge–S (2.42 Å), whose exchange takes 2.78 eV.", "The mean distance to the atoms that were nearest to each site goes from 2.43 to 2.48 Å with S on Ge's site (2 S and 1 Ge, which end at 2.09 to 3.14 Å) and from 2.43 to 2.44 Å with Ge on S's site (1 S and 2 Ge, which end at 2.22 to 2.58 Å). The only distance that shortens by 0.4 Å or more, to under 3.6 Å, is Ge–S, from 3.37 to 2.93 Å. One S atom moves by 0.6 Å.", "The crystal's gap in r²SCAN+rVV10 is 1.29 eV, and the swap leaves 2.0 empty states in it, about 0.7 eV above the valence band.", "A learned potential (PET-OMat) gave DFT its first guess. It also pushed the atoms around this pair to look for other minima, and the lowest that it reached in that way led DFT to a higher form. Also relaxed: Ge–S (2.42 Å) from a pushed guess, 0.07 eV higher. Ge–S (2.44 Å) doesn't count, since on relaxing one of the two atoms goes back to its own site. The relaxation kept any symmetry that the pair has, which may be all that stops its atoms from going back."]}, "run_times": {"this_property": ["The learned potential PET-OMat, relaxations of a supercell with an antisite pair (64 atoms, 2 defect positions): 46 s on 16 vCPUs (AMD EPYC).", "r²SCAN+rVV10 relaxation in a fixed cell, 4 runs (64 atoms, 9 k-points): from 44 s (5 steps) to 2.0 min (18 steps) on 16 vCPUs (AMD EPYC), summing to 5.1 min.", "r²SCAN+rVV10 single point, 8 runs (64 atoms): from 38 s (16 k-points) to 65 s (9 k-points, spin-polarised) on 16 vCPUs (AMD EPYC), summing to 7.0 min.", "r²SCAN+rVV10 single point, 2 runs (8 atoms): 10 s (72 k-points) and 12 s (128 k-points) on 4 vCPUs (Intel Xeon).", "Together these used 3.5 vCPU-hours.", "Its runs, timed or not, include those on the perfect crystal."]}}